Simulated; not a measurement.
{"formula": "K3PdF6", "space_group": "P2_1/c", "property": "Bader charges", "method": {"name": "r²SCAN, with Bader's analysis of the density", "program": "our DFT code", "known_error": "In our tests on over 100 crystals, our DFT code's and VASP's mean charges of an element differed by 0.01 e in the median, and by about 0.3 e at most, in perchlorates, where our DFT code's match a calculation with all the electrons."}, "notes": ["Sites are numbered by element in the order of the structure's list, and are given only where an element's atoms differ by 0.05 e or more.", "A Bader charge is not an oxidation state: in a salt it's usually smaller, and in an alloy it also counts how the atoms share the space.", "Our own script averages the atoms' charges, and gives any maximum of the density on a bond between two like atoms of a non-metal or metalloid to those atoms.", "The remaining notes are on the crystal's structure and ground state.", "r²SCAN can choose the wrong magnetic order, or give one to a crystal that really has none."], "caution": "The crystal's structure or ground state is in some doubt; see the notes after the results.", "structure": {"cell": {"a": 6.11, "b": 6.499, "c": 10.524, "beta": 125.08}, "sites": [["K", "2a", 0, 0, 0], ["K", "4e", 0.2257, 0.0601, 0.7478], ["Pd", "2d", 0.5, 0, 0.5], ["F", "4e", 0.1997, 0.1716, 0.461], ["F", "4e", 0.2476, 0.7275, 0.4271], ["F", "4e", 0.3901, 0.0483, 0.2869]], "relaxed_in": "r²SCAN", "starting_structure": "a calculated one from the Alexandria database"}, "values": {"mean_charges_e": {"K": 0.9, "Pd": 1.6, "F": -0.72}, "charges_of_unlike_sites_e": {"F1": -0.69, "F2": -0.77, "F3": -0.68}, "mean_basin_volumes_Å3": {"K": 19.5, "Pd": 12.3, "F": 16.5}}, "ground_state": {"method": "r²SCAN", "program": "our DFT code", "energy_above_hull_meV_per_atom": 8, "magnetic_order": "ferromagnetic", "kind_of_order_is_decided_in_this_method": false}, "notes_on_the_results": {"notes": ["The remaining notes are on the crystal's structure and ground state.", "The magnetic order is undecided, since the lowest states are too close to rank with confidence.", "The gap depends on the order: in r²SCAN and on the same k-points, another state, with opposed spins and no net moment, has a gap that is 0.10 eV wider.", "Without a U, the gap in r²SCAN of a compound with moments on an open d shell can be several times too narrow."]}, "run_times": {"this_property": ["Our DFT code, r²SCAN single point with Bader charges (20 atoms, 108 k-points, spin-polarised): 28 s on 16 vCPUs (Intel Xeon)."]}}